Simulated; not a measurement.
{"material": "amorphous Si₆₈H₂₀N₁₂ at 2.154 g/cm³", "nominal_atomic_percent": {"H": 20.0, "N": 12.0, "Si": 68.0}, "how_its_cells_were_made": "Learned potentials (NEPs) cooled 6 melts of about 116 atoms (starting temperature 2900 to 3300 K) at 6.3 to 28 K/ps, at the stated density. Of several coolings of each, the amorphous one of lowest energy was annealed by the learned potential PET-MAD. The amorphous ones were 6 from NEP89. VASP, in r²SCAN+rVV10 without spin, then relaxed each glass's atoms at 0 K. Springs hindered gas molecules from forming while it was hot. The density is an input. So fast a quench leaves far more dangling bonds than a real film has, and the composition may really crystallise or unmix.", "cell": "Number 4 of 6. One cell's values scatter about the glass's.", "atoms_in_the_cell": {"H": 24, "N": 14, "Si": 81}, "structure": {"method": "A learned potential's quench, last relaxed in r²SCAN+rVV10 by our DFT code.", "cubic_cell_side_angstrom": 12.437, "positions_angstrom": {"H": [[6.32, 3.55, 9.34], [4.94, 2.6, 11.31], [8.06, 3.62, 11.97], [4.34, 3.18, 8.82], [9.82, 1.29, 9.72], [6.31, 0.72, 11.78], [5.85, 3.03, 4.62], [2.84, 4.03, 10.6], [7.83, 2.98, 9.73], [5.04, 0.66, 5.25], [12.41, 12.07, 5.83], [7.58, 2.84, 6.25], [4.25, 3.06, 6.6], [10.3, 0.03, 7.15], [6.63, 1.24, 8.72], [3.85, 5.3, 9.17], [6.99, 1.21, 5.6], [6.67, 7.19, 5.4], [4.65, 2.05, 1.17], [3.91, 2.93, 3.21], [12.2, 3.13, 10.31], [5.19, 0.8, 2.71], [7.53, 2.16, 3.37], [10.4, 2.3, 7.97]], "N": [[9.39, 3.06, 1.72], [3.45, 2.51, 6.29], [9.66, 4.82, 8.34], [1.46, 0.02, 7.98], [0.74, 2.14, 6.07], [2.66, 1.53, 10.02], [1.77, 3.56, 8.32], [1.53, 10.81, 3.44], [6.98, 5.9, 7.69], [4.3, 0.35, 7.78], [2.56, 12.4, 5.49], [8.12, 3.68, 6.41], [7.31, 3.69, 9.24], [10.86, 3.85, 5.9]], "Si": [[11.26, 7.59, 7.75], [2.06, 9.38, 8.97], [6.71, 6.85, 9.18], [8.75, 9.82, 3.36], [2.95, 0.2, 8.93], [5.73, 8.57, 0.42], [5.98, 12.05, 2.25], [0.28, 4.1, 8.96], [10.78, 3.7, 7.63], [1.1, 0.44, 6.34], [12.13, 11.63, 10.8], [7.98, 9.71, 7.09], [12.36, 2.9, 12.08], [11.19, 6.75, 1.23], [0.77, 7.32, 6.35], [1.25, 12.09, 0.18], [9.35, 10.47, 8.88], [11.62, 9.14, 1.2], [9.25, 6.41, 4.56], [6.13, 7.13, 2.25], [0.86, 9.3, 2.87], [9.35, 0.04, 0.06], [4.23, 7.54, 3.54], [6.1, 4.82, 1.89], [1.3, 12.41, 2.55], [8.94, 2.64, 3.37], [4.01, 2.77, 0.03], [2.29, 7.61, 2.15], [2.31, 8.25, 12.31], [6.22, 8.98, 8.34], [4.55, 10.32, 1.57], [4.37, 7.95, 7.48], [4.06, 5.01, 0.65], [10.39, 9.82, 5.27], [0.59, 11.14, 8.73], [2.41, 8.97, 6.67], [3.0, 3.12, 9.44], [9.18, 9.2, 10.81], [11.27, 9.94, 7.7], [11.43, 0.25, 2.39], [10.05, 10.85, 1.69], [9.96, 12.34, 10.26], [4.42, 6.65, 9.47], [4.19, 7.07, 11.75], [0.22, 5.21, 0.15], [9.38, 7.95, 6.36], [9.63, 12.1, 5.87], [2.08, 1.63, 11.7], [6.75, 10.85, 4.17], [5.86, 6.46, 6.43], [10.52, 1.94, 0.88], [8.58, 6.96, 10.73], [8.31, 7.56, 2.74], [7.17, 10.12, 11.72], [8.98, 6.42, 0.66], [4.16, 5.63, 4.96], [3.59, 10.73, 10.13], [7.29, 12.21, 6.05], [3.9, 0.84, 6.15], [11.96, 2.81, 4.99], [2.62, 10.79, 4.83], [6.0, 0.0, 8.17], [4.98, 3.83, 3.71], [12.11, 8.33, 4.53], [11.5, 9.45, 11.35], [8.27, 4.18, 0.91], [1.92, 5.32, 1.77], [4.58, 9.83, 3.91], [9.24, 4.16, 5.17], [2.9, 10.5, 12.34], [10.47, 1.14, 4.25], [0.8, 8.09, 10.48], [7.98, 4.51, 7.91], [10.31, 6.11, 9.37], [0.04, 5.9, 10.38], [11.37, 6.34, 3.52], [1.85, 5.35, 5.53], [7.09, 12.28, 0.26], [1.94, 3.28, 6.61], [0.58, 4.62, 3.69], [5.9, 10.69, 9.8]]}}, "density": {"method": "It's an input.", "g_per_cm3": 2.15}, "pressure": {"method": "The static pressure at that density, in r²SCAN+rVV10 by our DFT code.", "known_error": "It was within 1.5 GPa of VASP's in 19 films. It depends on the quench, and isn't a prediction of a deposited film's stress.", "gpa": -0.3}, "thermal_conductivity": {"method": "Calculated by the harmonic theory of Allen and Feldman, in r²SCAN+rVV10 without spin, by our plane-wave PAW DFT code. That relaxed the cell's atoms again at its volume, to 0.003 eV/Å, and found its force constants by perturbation theory, at 500 eV and the k-point (¼, ¼, ¼). They were interpolated to 4×4×4 wavevectors. The long-ranged forces of the Born charges are left out in this cell, where the filled and empty levels at that k-point, which may be a defect's, lie within 0.5 eV, and the levels there are smeared by 0.05 eV. A mode's diffusivity sums its couplings to the others by the heat flux, and we gave that sum's delta function a Gaussian's standard deviation of 1.2 meV, which is four spacings of the lower half of the modes. The modes have Bose–Einstein statistics, and the structure is frozen at every temperature. Anharmonicity, the long free paths of sound waves, any electrons' heat and a film's interfaces are left out.", "known_error": "It failed its check, and can read far too low. For 17 films of silicon nitride, silicon and carbon at room temperature, it gave a median 0.7 of the measured value, and 0.4 to 1.0 for eight in ten. It told them apart no better than one constant does. Hydrogenated silicon came out at a third of the measured value, and a bulk diamond-like carbon at under a tenth. Three carbon films read 0.8 to 1.5 at room temperature, and 0.4 to 0.9 at 100 K.", "cautions": ["Some of these results are doubtful; see the notes after them."], "at_300_k_w_per_m_k": 0.591, "along_x_y_and_z_at_300_k_w_per_m_k": [0.578, 0.562, 0.634], "by_temperature_w_per_m_k": {"100 K": 0.349, "150 K": 0.46, "200 K": 0.525, "250 K": 0.566, "300 K": 0.591, "400 K": 0.62, "500 K": 0.636, "600 K": 0.644}, "notes_on_the_results": {"cautions": ["In this cell, halving or doubling the Gaussian changes the value at 100 K by 11%."]}}, "run_times": ["r²SCAN+rVV10 relaxation, perturbation theory and Allen–Feldman sums in our DFT code (119 atoms): 2,227 s on 16 vCPUs (AMD EPYC)."]}